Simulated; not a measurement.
{"formula": "Ti8CoAl2", "space_group": "Immm", "property": "electric field gradients and quadrupole couplings", "method": {"name": "r²SCAN", "program": "dft", "known_error": "In our tests on 74 crystals, none a known magnet or with a U, 83 quadrupole couplings lay typically 10% from the measured ones, but small ones can be far off, and in four salts with nearly degenerate d orbitals Fe's Mössbauer splittings were mostly 1.6 to 3 times too large."}, "notes": ["The gradients are for atoms at rest. Vzz is the tensor's principal value of largest size. A coupling is the size of eQVzz/h, for the isotope's tabulated quadrupole moment Q (Stone, IAEA, INDC(NDS)-0833, 2021). A site's number counts its element's sites in the structure's order.", "The gradients are those of the magnetic state, whose order, uneven filling of the orbitals or slight distortion can give a site a gradient or an asymmetry that the structure's symmetry forbids. Where it makes a site's atoms differ, the largest is given. An NQR line leaves out the hyperfine field of that order, which would split it.", "The remaining notes are on the crystal's structure and ground state.", "r²SCAN puts the magnetic metals Cr, Fe and Co too low in energy beside many of their compounds, so one that has been made can seem unstable, most of all where that element is among its competing phases.", "r²SCAN can give a metal moments that are too large, or that the real one lacks, and can choose the wrong order."], "caution": "Some of these results are doubtful; see the notes after them.", "values": {"sites": {"Ti1": {"Vzz_1e21_V_per_m2": -1.74, "asymmetry": 0.91, "isotope": "49Ti", "quadrupole_coupling_size_MHz": 10.4, "highest_NQR_line_MHz": 2.03}, "Ti2": {"Vzz_1e21_V_per_m2": -1.0, "asymmetry": 0.02, "isotope": "49Ti", "quadrupole_coupling_size_MHz": 5.97, "highest_NQR_line_MHz": 1.28}, "Ti3": {"Vzz_1e21_V_per_m2": 3.75, "asymmetry": 0.92, "isotope": "49Ti", "quadrupole_coupling_size_MHz": 22.4, "highest_NQR_line_MHz": 4.36}, "Co": {"Vzz_1e21_V_per_m2": 7.62, "asymmetry": 0.26, "isotope": "59Co", "quadrupole_coupling_size_MHz": 77.4, "highest_NQR_line_MHz": 16.5}, "Al": {"Vzz_1e21_V_per_m2": 0.87, "asymmetry": 0.81, "Vzz_axis": "along b (towards a neighbouring Ti)", "isotope": "27Al", "quadrupole_coupling_size_MHz": 3.09, "highest_NQR_line_MHz": 0.844}}}, "structure": {"cell": {"a": 4.556, "b": 6.025, "c": 13.136}, "sites": [["Ti", "4g", 0, 0.2677, 0], ["Ti", "4i", 0, 0, 0.1784], ["Ti", "8l", 0, 0.234, 0.3697], ["Co", "2b", 0, 0.5, 0.5], ["Al", "4j", 0.5, 0, 0.3116]], "relaxed_in": "r²SCAN", "starting_structure": "a calculated one from the Alexandria database"}, "ground_state": {"method": "r²SCAN", "program": "dft", "energy_above_hull_meV_per_atom": 90, "magnetic_order": "antiferromagnetic"}, "notes_on_the_results": {"notes": ["By Löwdin's projections, Al's p orbital along the axis of Vzz holds 0.93 electrons, and the two across it 0.98 each on average. These counts move charge from anions to cations, so they compare only between sites with like neighbours, and to about 0.03 electron. In our tests an imbalance of under 0.2 electron followed the gradient poorly.", "At Ti1, Ti2, Ti3 and Co, a coarser mesh of k-points may change the gradient by up to a quarter, or by 0.04 × 10²¹ V/m² where it is small.", "Where the asymmetry is near 1, Vzz's sign and axis say little."]}, "run_times": {"this_property": ["r²SCAN single point with electric field gradients, 2 runs (22 atoms, spin-polarised): 2.2 min (252 k-points) and 3.2 min (528 k-points) on 16 vCPUs.", "r²SCAN single point (22 atoms, 240 k-points, spin-polarised): 3.2 min on 16 vCPUs (Intel Xeon).", "Together these used 2.3 vCPU-hours."]}}